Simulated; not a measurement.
{"formula": "Cd3(SeO3)2Cl2", "space_group": "C2/m", "property": "electric field gradients and quadrupole couplings", "method": {"name": "r²SCAN", "program": "dft", "known_error": "In our tests on 74 crystals, 83 quadrupole couplings of various elements lay typically 10% from the measured ones, and within 25% four times in five, though small ones can be far off."}, "notes": ["The gradients are for atoms at rest. Vzz is the tensor's principal value of largest size. A coupling is the size of eQVzz/h, for the isotope's tabulated quadrupole moment Q (Stone, IAEA, INDC(NDS)-0833, 2021). A site's number counts its element's sites in the structure's order.", "The remaining notes are on the crystal's structure and ground state.", "The gap in r²SCAN is typically 20 to 30% too narrow, by our tests."], "structure": {"cell": {"a": 9.851, "b": 6.902, "c": 7.637, "beta": 119.39}, "sites": [["Cd", "2a", 0, 0, 0], ["Cd", "4i", 0.4718, 0, 0.2271], ["Se", "4i", 0.148, 0, 0.73], ["Cl", "4i", 0.2911, 0, 0.3892], ["O", "4i", 0.3443, 0, 0.8784], ["O", "8j", 0.0861, 0.1796, 0.8298]], "relaxed_in": "r²SCAN", "starting_structure": "a calculated one from the Open Quantum Materials Database"}, "values": {"sites": {"Cd1": {"Vzz_1e21_V_per_m2": -17.4, "asymmetry": 0.75}, "Cd2": {"Vzz_1e21_V_per_m2": 4.65, "asymmetry": 0.15}, "Se": {"Vzz_1e21_V_per_m2": -34.8, "asymmetry": 0.09}, "Cl": {"Vzz_1e21_V_per_m2": -7.83, "asymmetry": 0.64, "Vzz_axis": "along b", "isotope": "35Cl", "quadrupole_coupling_size_MHz": 15.5, "highest_NQR_line_MHz": 8.25}, "O1": {"Vzz_1e21_V_per_m2": 13.2, "asymmetry": 0.3, "isotope": "17O", "quadrupole_coupling_size_MHz": 8.17, "highest_NQR_line_MHz": 2.41}, "O2": {"Vzz_1e21_V_per_m2": 14.4, "asymmetry": 0.49, "isotope": "17O", "quadrupole_coupling_size_MHz": 8.9, "highest_NQR_line_MHz": 2.56}}}, "ground_state": {"method": "r²SCAN", "program": "dft", "energy_above_hull_meV_per_atom": 23, "magnetic_order": "none"}, "notes_on_the_results": {"notes": ["By Löwdin's projections, Cl's p orbital along the axis of Vzz holds 1.97 electrons, and the two across it 1.87 each on average. These counts move charge from anions to cations, so they compare only between sites with like neighbours, and to about 0.03 electron. In our tests an imbalance of under 0.2 electron followed the gradient poorly."]}, "run_times": {"this_property": ["r²SCAN single point with electric field gradients (13 atoms, 180 k-points): 25 s on 4 vCPUs (Intel Xeon).", "r²SCAN single point (13 atoms, 180 k-points): 42 s on 4 vCPUs (Intel Xeon).", "Together these used 4.5 vCPU-minutes."]}}